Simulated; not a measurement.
{"formula": "Ba2YAlS5", "space_group": "Cmc2_1", "property": "lattice thermal conductivity", "of": {"temperature_K": 300}, "method": {"name": "the phonons' Boltzmann equation with three-phonon, four-phonon and isotope scattering, and wave-like tunnelling between branches, on forces from r²SCAN+rVV10", "program": "The DFT code, phono3py 4.13 and FourPhonon 1.3, with our own scripts for the force constants", "known_error": "In our test of r²SCAN near 300 K on 44 crystals that are bonded in three dimensions, it lay typically 13% above single crystals' measured values and 50% above polycrystals', and one in ten was off by a factor of 2."}, "notes": ["The crystal is taken as perfectly ordered, and any mixing of its elements on one kind of site, as in a solid solution, would usually lower the conductivity, and greatly if their masses differ widely.", "The conductivity is a mean over directions, for the perfect lattice as it is at 0 K, whether or not that survives to this temperature.", "The force constants were fitted to the forces in 78 randomly displaced supercells, with Born charges found by perturbation theory with r²SCAN.", "The strongest bonds set the cubic forces' share, which says little of a loosely held atom.", "The carriers' medians are weighted by the heat that each mode carries, and that of the free path needn't be the product of the other two. These medians follow whichever modes still carry the heat, so more scattering can raise them.", "The carriers' speed along a direction is only its part that way, and the figures that name no direction are of the mean.", "Branches are counted from the lowest at each wavevector.", "The phonons' mesh has 390 wavevectors, and a listed mode's share of the heat is that of all its equivalent wavevectors together. The modes nearest Γ also stand for the longer waves that the mesh misses, so their shares, and those of the lowest frequencies, depend on the mesh.", "Tunnelling between branches is in the conductivity, and is left out of the shares of the heat and of the medians.", "An element's sites are numbered in the order in which the structure lists them.", "Wavevectors q are in the reciprocal axes of the conventional cell. After ≡ comes the shortest equivalent one.", "The remaining notes are on the crystal's structure and ground state.", "The gap in r²SCAN+rVV10 is typically 20 to 30% too narrow, by our tests."], "structure": {"cell": {"a": 4.031, "b": 17.928, "c": 12.94}, "sites": [["Ba", "4a", 0, 0.1174, 0], ["Ba", "4a", 0, 0.1299, 0.3568], ["Y", "4a", 0, 0.2037, 0.6562], ["Al", "4a", 0, 0.4431, 0.258], ["S", "4a", 0, 0.042, 0.6654], ["S", "4a", 0, 0.2963, 0.0182], ["S", "4a", 0, 0.3196, 0.3042], ["S", "4a", 0, 0.349, 0.6761], ["S", "4a", 0, 0.498, 0.9069]], "relaxed_in": "r²SCAN+rVV10", "starting_structure": "a calculated one from the Alexandria database"}, "values": {"conductivity_W_per_m_K": 2.8, "conductivity_by_axis_W_per_m_K": {"a": 4.9, "b": 1.5, "c": 2.1}, "isotopically_pure_conductivity_W_per_m_K": 2.8, "conductivity_in_100_nm_grains_W_per_m_K": 1.9, "conductivity_by_axis_within_one_100_nm_grain_W_per_m_K": {"a": 3.6, "b": 0.85, "c": 1.3}, "frequency_below_which_heat_is_carried_in_100_nm_grains_cm-1": {"50%": 60, "90%": 181}, "percent_of_heat_by_the_lowest_three_branches_in_100_nm_grains": 40, "lattice_thermal_diffusivity_mm2_per_s": 1.9, "isochoric_heat_capacity_MJ_per_m3_K": 1.46, "heat_carriers": {"median_free_path_nm": 28, "median_speed_km_per_s": 2.1, "median_lifetime_ps": 13, "percent_of_heat_capacity_that_carries_half_the_heat": 1.1}, "heat_carriers_along_the_best_direction": {"median_speed_km_per_s": 1.7, "median_lifetime_ps": 9.3, "percent_of_heat_capacity_that_carries_half_the_heat": 1.8}, "heat_carriers_along_the_worst_direction": {"median_speed_km_per_s": 1.9, "median_lifetime_ps": 27, "percent_of_heat_capacity_that_carries_half_the_heat": 0.13}, "frequency_below_which_heat_is_carried_cm-1": {"50%": 43, "90%": 140}, "percent_of_heat_by_frequency_cm-1": {"0 to 50": 57, "50 to 100": 24, "100 to 150": 10, "150 to 200": 3, "200 to 250": 1, "250 to 300": 1, "over 300": 4}, "percent_of_heat_by_branch": {"1": 20, "2": 17, "3": 19, "4": 7, "5": 3, "6": 2, "7 to 54": 33}, "modes_that_carry_the_most_heat": [{"branch": 3, "at": "q = (1/13, 0, 0)", "equivalent_wavevectors": 2, "frequency_cm-1": 32, "speed_km_per_s": 4.8, "lifetime_ps": 47, "percent_of_heat": 3.9}, {"branch": 1, "at": "q = (1/13, 0, 1/5)", "equivalent_wavevectors": 4, "frequency_cm-1": 20, "speed_km_per_s": 2.5, "lifetime_ps": 73, "percent_of_heat": 2.6}, {"branch": 3, "at": "q = (0, 0, 1/5)", "equivalent_wavevectors": 2, "frequency_cm-1": 21, "speed_km_per_s": 3.9, "lifetime_ps": 64, "percent_of_heat": 2.6}, {"branch": 3, "at": "q = (1/13, 1/3, 0)", "equivalent_wavevectors": 4, "frequency_cm-1": 42, "speed_km_per_s": 4.3, "lifetime_ps": 22, "percent_of_heat": 2.3}, {"branch": 1, "at": "q = (1/13, 0, 0)", "equivalent_wavevectors": 2, "frequency_cm-1": 18, "speed_km_per_s": 2.8, "lifetime_ps": 79, "percent_of_heat": 2.2}, {"branch": 2, "at": "q = (1/13, 1/3, 1/5)", "equivalent_wavevectors": 8, "frequency_cm-1": 26, "speed_km_per_s": 2.4, "lifetime_ps": 39, "percent_of_heat": 2.1}, {"branch": 2, "at": "q = (0, 1/3, 0)", "equivalent_wavevectors": 2, "frequency_cm-1": 17, "speed_km_per_s": 2.7, "lifetime_ps": 82, "percent_of_heat": 2.1}, {"branch": 3, "at": "q = (0, 1/3, 1/5)", "equivalent_wavevectors": 4, "frequency_cm-1": 33, "speed_km_per_s": 3.6, "lifetime_ps": 29, "percent_of_heat": 2.1}], "heat_capacity_weighted_anharmonic_linewidth_percent_of_frequency": 1.4, "cubic_forces_at_classical_thermal_displacements_percent_of_harmonic": 19, "four_phonon_percent_of_heat_carrying_phonons_scattering": 7, "tunnelling_percent_of_conductivity": 4}, "ground_state": {"method": "r²SCAN+rVV10", "program": "dft", "energy_above_hull_meV_per_atom": 24, "magnetic_order": "none"}, "notes_on_the_results": {"notes": ["The conductivity would be 8% higher without four-phonon scattering, and 3% lower in the relaxation-time approximation.", "Our own correction for the longest sound waves, which phono3py's mesh samples poorly, gives 13% of the conductivity.", "The grains' walls are taken to scatter every phonon. The conductivity in grains includes 0.11 W/(m K) of tunnelling, which was calculated again with the walls' scattering added to the modes' widths. The values by axis within one grain include tunnelling.", "Tunnelling isn't calculated again for the mean values without four-phonon scattering and with one isotope of each element, but is held at 0.11 W/(m K).", "By the fitted force constants, the lowest optical mode at Γ is 46 cm⁻¹, with 49% of its kinetic energy on Ba (29% on Ba1 and 20% on Ba2), 32% on S (13% on S1) and 14% on Y; and the lowest mode of the waves that double the cell, at the zone-boundary point q = (1, 0, 0) ≡ (0, 1, 0), is 28 cm⁻¹, moving the atoms mostly along c, with 62% of its kinetic energy on Ba (36% on Ba2 and 26% on Ba1), 19% on S and 18% on Y. Under 40 cm⁻¹ the fit can be off by tens of cm⁻¹, and can hide a weak instability. A mode can be low because its atoms are heavy, so these shares needn't show which atom is held most loosely.", "A separate calculation of its harmonic spectrum, by frozen waves, found no imaginary mode at its own wavevectors."]}, "run_times": {"this_property": ["Drawing of randomly displaced supercells: 2 s on 4 vCPUs (AMD EPYC).", "r²SCAN+rVV10 single point, 82 runs: from 8 s (72 atoms, 4 k-points) to 41 s (90 atoms, 12 k-points) on 16 vCPUs (AMD EPYC), summing to 25 min.", "r²SCAN DFPT permittivity and Born charges with their ground state (18 atoms, 40 k-points, further k-points of its own for the field's response): 29 s on 16 vCPUs (AMD EPYC).", "phono3py and FourPhonon, phonon Boltzmann transport with three-phonon scattering and randomly sampled four-phonon processes, after a fit of force constants to given forces (18 atoms, 390 three-phonon q-points): 4.7 min on 16 vCPUs (AMD EPYC).", "Together these used 8.1 vCPU-hours."]}}